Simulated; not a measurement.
{"formula": "FeP4", "space_group": "C2/c", "property": "relaxed structure and formation energy", "method": {"name": "r²SCAN", "program": "dft", "known_error": "On compounds other than oxides and halides in our tests, it missed measured formation enthalpies by 0.06 eV per atom and volumes by 1.6% on average. Its competing phases and elements may have used any of our builds. Put on one zero, their energies agreed within 0.13 meV per atom in nine of ten, but about one magnetic run in fifty ended in another state."}, "notes": ["A learned potential took the relaxation's first steps, and DFT finished it. No distortion of lower symmetry was looked for, except any that an order of spins or orbitals brings, so the crystal may be unstable against one.", "The hull is built from a list of measured and predicted phases of these elements, in the same method. Most of those were relaxed by a learned potential and then loosely by DFT, which in a few left the potential's cell as it was.", "In our tests the cohesive energies of 22 transition metals missed by 0.4 eV per atom on average, and a compound carries its elements' errors in proportion.", "A label such as Fe1 counts that element's sites, in the structure's order.", "r²SCAN puts the magnetic metals Cr, Fe and Co too low in energy beside many of their compounds, so one that has been made can seem unstable, most of all where that element is among its competing phases. In our tests, the formation energies of CoSb, Co₂P, Zr₂Co, HfCo₂, FeGe, FeSi and Cr₃Si lay about 0.1 to 0.2 eV per atom above measured ones, but those of Pt's alloys with Cr or Fe (CrPt₃, FePt, FePt₃ and Fe₃Pt) lay about as far below.", "The gap in r²SCAN is typically 20 to 30% too narrow, by our tests."], "caution": "Some of these results are doubtful; see the notes after them.", "values": {"formation_energy_eV_per_atom": -0.353, "energy_above_hull_meV_per_atom": 0, "cohesive_energy_eV_per_atom": 3.99, "band_gap_eV": 1.1, "gap_is_direct": false, "least_direct_gap_eV": 1.23, "density_g_per_cm3": 4.12, "volume_Å3_per_atom": 14.48, "magnetic_order": "none", "dimensions_of_bonding": 3, "is_polar": false, "nearest_neighbours_Å": {"Fe–P": 2.18, "P–P": 2.18}, "neighbours": {"Fe1": "6 P (2 at 2.20, 2 at 2.25 and 2 at 2.32 Å) [FeP₆ octahedron, angles 77 to 103°]", "Fe2": "6 P (2 at 2.18, 2 at 2.24 and 2 at 2.26 Å) [FeP₆ octahedron, angles 79 to 99°]", "P1": "2 P at 2.20 and 2.25 Å and 2 Fe at 2.24 and 2.25 Å", "P2": "3 P (1 at 2.20, 1 at 2.25 and 1 at 2.29 Å) and 1 Fe at 2.20 Å", "P3": "3 P (1 at 2.18 and 2 at 2.25 Å) and 1 Fe at 2.18 Å", "P4": "2 P at 2.25 Å and 2 Fe at 2.26 and 2.32 Å"}, "shortest_distances_of_other_pairs_Å": {"Fe–Fe": 3.52}, "lowest_mixture_of_other_formulas": [{"formula": "FeP3", "space_group": "P-1", "share_of_atoms": 0.8, "formation_energy_eV_per_atom": -0.356, "structure_is_by_analogy": true}, {"formula": "P", "share_of_atoms": 0.2}], "energy_above_that_mixture_meV_per_atom": -69}, "measured": ["Measured at an unlisted temperature: a = 5.054 Å, b = 10.407 Å, c = 11.069 Å and β = 91.14° (Evain et al., Journal of Solid State Chemistry 71, 40, 1987; COD 1539808). The relaxed volume is 0.5% smaller. In the measured cell, the relaxed fractional coordinates put every atom within 0.01 Å of its measured place.", "Measured on FeP4 (monoclinic, P21/c): band gap 0.32 eV (300 K, thermal gap, twice the resistivity activation energy, resistivity vs temperature).", "Measured on FeP4 (monoclinic, P21/c): density 4.13 g/cm³ (298 K, X-ray density).", "Measured on FeP4 (monoclinic, P21/c): density 4.133 g/cm³.", "Measured: volume 14.55 Å³/atom (diffraction)."], "structure": {"cell": {"a": 5.044, "b": 10.38, "c": 11.067, "beta": 91.23}, "sites": [["Fe", "4c", 0.25, 0.25, 0], ["Fe", "4e", 0, 0.576, 0.25], ["P", "8f", 0.0395, 0.407, 0.5498], ["P", "8f", 0.0605, 0.1032, 0.5241], ["P", "8f", 0.2009, 0.0721, 0.7161], ["P", "8f", 0.201, 0.2326, 0.2075]], "relaxed_in": "r²SCAN", "before_relaxation": {"source": "a measured one from the Crystallography Open Database", "space_group": "C2/c", "cell": {"a": 5.054, "b": 10.407, "c": 11.069, "beta": 91.14}, "sites": [["Fe", "4c", 0.25, 0.25, 0], ["Fe", "4e", 0, 0.576, 0.25], ["P", "8f", 0.0396, 0.4074, 0.5495], ["P", "8f", 0.0608, 0.1027, 0.5239], ["P", "8f", 0.2001, 0.0725, 0.7157], ["P", "8f", 0.2003, 0.2328, 0.2079]]}}, "notes_on_the_results": {"notes": ["Through its 6 P, each Fe shares edges with 2 Fe.", "The formation energy is relative to ferromagnetic bcc Fe and black P (measured enthalpies usually start from red P or else from white P, which lies higher).", "Another structure of this formula, one built by analogy with a form of MnP₄, in space group C2/m, lies 2 meV per atom above the crystal, which counts as a tie, and has nearly the same volume.", "The relaxed crystal is itself among the listed phases, one from the Materials Project, and the Materials Project or the COD lists a sample in its space group.", "No moments survive from a start with parallel spins.", "The band gap is indirect, from a point near k = (0.46, 0, 0.37) to the zone-boundary point k = (0, 1, 0). The least direct gap lies at the zone-boundary point k = (0, 1, 0). Here k is in the reciprocal axes of the conventional cell."]}, "run_times": {"relaxation_and_ground_state": ["r²SCAN single point (20 atoms, 30 k-points, spin-polarised): 17 s on 4 vCPUs (AMD EPYC).", "r²SCAN single point (20 atoms, 128 k-points): 10 s on 16 vCPUs (AMD EPYC).", "r²SCAN relaxation (20 atoms, 30 k-points, 6 steps): 8 s on 16 vCPUs (AMD EPYC).", "r²SCAN single point with band energies (20 atoms, 30 k-points, bands at 75 k-points): 27 s on 16 vCPUs (Intel Xeon).", "r²SCAN single point with band energies (20 atoms, 30 k-points, bands at 24 k-points): 12 s on 4 vCPUs (AMD EPYC).", "Together these used 14 vCPU-minutes."]}}